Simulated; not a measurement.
{"formula": "Ni2Pd3Cu4", "space_group": "C2/m", "property": "plasma frequency and Fermi velocity", "method": {"name": "r²SCAN", "program": "The DFT code and BoltzTraP2 26.3.1", "known_error": "In our tests on 28 metals, its plasma frequencies missed the measured ones by 13% in the median and were mostly too high, most of all in the magnets Fe and FeSn, at 1.7 and 2.6 times the measured."}, "notes": ["BoltzTraP2 interpolated the bands from 5134 irreducible k-points. The sums over the Fermi surface are at 300 K, without spin–orbit coupling. The plasma frequency is Drude's, unscreened. All electrons are taken to have one mean free path λ, which isn't calculated. Correlations that make electrons heavier are left out.", "These are the figures of the magnetic order that is given, and can change much with that order.", "The remaining notes are on the crystal's structure and ground state.", "r²SCAN can give a metal moments that are too large, or that the real one lacks, and can choose the wrong order."], "structure": {"cell": {"a": 8.3, "b": 3.679, "c": 7.831, "beta": 109.27}, "sites": [["Ni", "4i", 0.3336, 0, 0.7799], ["Pd", "2a", 0, 0, 0], ["Pd", "4i", 0.331, 0, 0.4358], ["Cu", "4i", 0.004, 0, 0.6735], ["Cu", "4i", 0.3324, 0, 0.1067]], "relaxed_in": "r²SCAN", "starting_structure": "a calculated one from the Alexandria database"}, "values": {"plasma_frequency_eV": 3.87, "rms_fermi_velocity_1e5_m_per_s": 3.43, "resistivity_times_mean_free_path_1e-16_ohm_m2": 13.3, "lowest_plasma_frequency_eV": 3.42, "highest_plasma_frequency_eV": 4.51, "resistivity_times_mean_free_path_along_best_axis_1e-16_ohm_m2": 10.8, "resistivity_times_mean_free_path_along_worst_axis_1e-16_ohm_m2": 16.7}, "ground_state": {"method": "r²SCAN", "program": "dft", "energy_above_hull_meV_per_atom": 80, "magnetic_order": "antiferromagnetic"}, "notes_on_the_results": {"notes": ["The plasma frequency is 4.51 eV at 3° from [10−1], 3.60 along b and 3.42 at 7° from [101], with a root mean square of 3.87. On their own k-mesh, these sums have 0.61 states per eV and atom at the Fermi level.", "The resistivity times λ is 10.8 × 10⁻¹⁶ Ω m² along [10−1], 13.6 along b and 16.7 at 2° from [101], with a harmonic mean of 13.3."]}, "run_times": {"this_property": ["r²SCAN single point with band energies, 44 runs (18 atoms, 432 k-points, spin-polarised): from 70 s to 3.8 min (both of those: bands at 160 k-points) on 16 vCPUs, summing to 2.0 h.", "BoltzTraP2, band interpolation and Boltzmann transport, 4 runs (18 atoms, 24 bands): from 8 s (100 irreducible k-points) to 25 s (1,882 irreducible k-points) on 4 vCPUs (AMD EPYC), summing to 55 s.", "BoltzTraP2, band interpolation and Boltzmann transport (18 atoms, 24 bands, 5,134 irreducible k-points): 72 s on 32 vCPUs (AMD EPYC).", "Together these used 33 vCPU-hours."]}}